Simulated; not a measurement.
{"formula": "MgHgCd2S4", "space_group": "I-42m", "property": "effective masses", "method": {"name": "r²SCAN+rVV10 without spin–orbit coupling or phonons, as the bare bands' conductivity masses, averaged over each edge's carriers at 300 K", "program": "The DFT code and BoltzTraP2 26.3.1", "known_error": "In our tests against HSE06 with spin–orbit coupling, r²SCAN's mean masses were 8% off for the electrons of 12 semiconductors and 13% off for the holes of nine, which were mostly too light."}, "notes": ["A carrier's mass is the harmonic mean over directions.", "The distance to the next band is the least at one k-point, among the states within 0.1 eV of the edge.", "The remaining notes are on the crystal's structure and ground state.", "The gap in r²SCAN+rVV10 is typically 20 to 30% too narrow, by our tests."], "values": {"electron_mass_mₑ": 0.19, "electron_masses_by_direction_mₑ": {"in the ab plane": 0.19, "along c": 0.2}, "electron_density_of_states_mass_mₑ": 0.18, "effective_density_of_conduction_states_at_300_K_per_cm3": 2e+18, "conduction_bottom_at": "Γ", "distance_to_the_next_conduction_band_eV": 2.22, "hole_mass_mₑ": 1.0, "hole_masses_by_direction_mₑ": {"in the ab plane": 1.0, "along c": 1.0}, "hole_density_of_states_mass_mₑ": 1.8, "effective_density_of_valence_states_at_300_K_per_cm3": 6.2e+19, "valence_top_at": "Γ", "distance_to_the_next_valence_band_eV": 0.0}, "structure": {"cell": {"a": 5.8, "c": 11.644}, "sites": [["Mg", "2a", 0, 0, 0], ["Hg", "2b", 0, 0, 0.5], ["Cd", "4d", 0, 0.5, 0.25], ["S", "8i", 0.2409, 0.2409, 0.1227]], "relaxed_in": "r²SCAN+rVV10", "starting_structure": "a calculated one from the Alexandria database"}, "ground_state": {"method": "r²SCAN+rVV10", "program": "dft", "energy_above_hull_meV_per_atom": 29, "magnetic_order": "none"}, "run_times": {"this_property": ["r²SCAN+rVV10 single point with band energies (8 atoms, 75 k-points, bands at 30 k-points): 12 s on 4 vCPUs (AMD EPYC).", "r²SCAN+rVV10 single point with band energies, 5 runs (8 atoms, 75 k-points): from 15 s (bands at 219 k-points) to 22 s (bands at 320 k-points) on 16 vCPUs (Intel Xeon), summing to 99 s.", "BoltzTraP2, band interpolation and Boltzmann transport (8 atoms, 4 bands, 617 irreducible k-points): 11 s on 4 vCPUs (AMD EPYC).", "Together these used 28 vCPU-minutes."]}}